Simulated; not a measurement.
{"property": "binding energies and charge levels of a defect pair", "host": "zinc-blende InP", "formula": "InP", "space_group": "F-43m", "defect": "Mg on a site of In next to N on a site of P", "symbol": "Mg_In–N_P", "method": "The defects' values and the gaps are calculated by DFT, and not measured. The main ones are the hybrid HSE06's, with r²SCAN's beside them where those were obtained. The program is the DFT code, a plane-wave PAW code, at 420 eV, with one mean-value k-point in each supercell. In every functional the cell is held at r²SCAN's lattice, and the host's sites and the distances between them are r²SCAN's. At each charge r²SCAN relaxed many starts in the small cell (sites, bonds made or broken, spins and random moves), and the best of those in the main cell. HSE06 then relaxed the best few at the charges that might be stable, with further starts where a carrier might settle on one atom. In the main cell the lowest states' energies add r²SCAN's change from that k-point to a 2×2×2 mesh. Charged cells have Kumagai and Oba's correction (Phys. Rev. B 89, 195205), by our own code, with the static permittivity. Band edges are the perfect crystal's in the same functional, a hybrid's from a coarse mesh plus r²SCAN's change to a fine one, and they aren't shifted to the measured gap. As a check of the size, r²SCAN's lowest structures were relaxed again in the large cell. There is no spin–orbit coupling, dispersion term or vibrational energy. Each run's spin is collinear and fixed. Open shells with no net spin were tried only on dangling bonds in a covalent crystal, or where some moments had turned over by themselves. Holes on separate anions were mostly tried only with parallel spins, so their net spin is undecided.", "known_error": "Against 60 measured levels of pairs, most of them in Si and none a deep one in an oxide, this method's HSE06 missed by 0.09 eV on average and by at most 0.42, so close levels or spins may be in the wrong order, and 14 of the 60 came out metastable or at or beyond a band's edge. Against 18 measured binding energies HSE06 missed by 0.21 eV on average and by at most 0.74, nearly always binding too strongly. Other functionals' values weren't checked against measurements. Levels in wide-gap oxides and nitrides are probably less sure, since they move with the share of exact exchange. The large cell moved about 95% of r²SCAN's levels and bindings by 0.09 eV or less, though it tends to move a layered host's further. Searching 61 defects again, with three times the random moves, found a lower state in HSE06 for 5 of them, by 0.2 to 0.5 eV, and at 7 of 183 stable charges.", "definitions": "The two parts are nearest neighbours of their kinds of site, and an interstitial lies beside its partner or on an atom beside it. A binding energy is the separate parts' energy less the pair's, so it's positive where they attract. At a fixed charge the parts share it in the cheapest way that their counted states allow, which may leave a hole (h⁺) or an electron (e⁻) to the crystal. At a given Fermi level each has its own stable charge, and electrons come and go at that level. A neutral defect is the lowest of its neutral state and its charged ones with their carriers given to the crystal, at the band's edge or self-trapped. Each charge has the lowest sites, shape and spin that were found for it, so a level may join states on unlike sites. Levels are thermodynamic. Stable charges, structures and unlabelled values are HSE06's. A level at or just beyond an edge is of a localised state, and may lie inside the real gap, above all where HSE06's is too narrow. Another functional's values are for the same charges, from its own valence band, and may lie outside its own gap. They're left out where no such state was obtained in it, or its lowest isn't counted. A state isn't counted if a carrier has over 30% of its weight spread on the far half of the atoms, so shallow, hydrogen-like levels are missing, and such a donor or acceptor shows as charged across the gap. Nor is one in which the host breaks down at an extreme charge, by joining its anions with more holes than the parts bring or by further atoms leaving their sites, though most that have a milder charge's shape do count, as do most pairs with v_O at +2. Such states weren't searched in full. A state's energy is its cell's less the perfect cell's, with its electrons exchanged at the valence band's top and no reservoir for its atoms. Its nearest atoms are in Å from its middle. An atom's moment is the spin in its share of the cell, which can be a neighbour's dangling bond's. A small v is a vacancy.", "notes_with_values_in_HSE06_unless_they_name_another_method": [], "band_gap_eV": {"HSE06": 1.35, "r2SCAN": 1.03}, "binding_energies": {"at_fixed_charge": [{"reaction": "Mg_In(-1) + N_P(0) → Mg_In–N_P(-1)", "binding_eV": {"HSE06": 0.39, "r2SCAN": 0.37, "r2SCAN_in_the_large_cell": 0.37}}], "by_fermi_level_in_HSE06": [{"fermi_level": "the valence band's top", "reaction": "Mg_In(-1) + N_P(0) → Mg_In–N_P(-1)", "binding_eV": {"HSE06": 0.39}}, {"fermi_level": "mid-gap", "reaction": "Mg_In(-1) + N_P(0) → Mg_In–N_P(-1)", "binding_eV": {"HSE06": 0.39}}, {"fermi_level": "the conduction band's bottom", "reaction": "Mg_In(-1) + N_P(0) → Mg_In–N_P(-1)", "binding_eV": {"HSE06": 0.39}}], "between_neutral_defects_in_HSE06": {"binding_eV": {"HSE06": 0.39}, "with_their_carriers_in_the_crystal": ["Mg_In–N_P(-1)", "Mg_In(-1)"]}, "further_apart_in_r2SCAN": {"charge": -1, "about": "Some pairings beyond nearest neighbours, on the nearest pair's kinds of site, each relaxed once at its spin, with no search. A negative energy means that it's bound more strongly.", "pairings": [{"sites_apart_Å": 4.9, "energy_above_the_nearest_pair_eV": {"r2SCAN": 0.4}}]}}, "stable_charges_in_HSE06": [-1], "charge_transition_levels": [], "parts_alone": {"Mg_In": {"stable_charges_in_HSE06": [-1], "charge_transition_levels": []}, "N_P": {"stable_charges_in_HSE06": [0], "charge_transition_levels": []}}, "states": [{"method": "HSE06, with r²SCAN's change to the finer mesh in its energy", "charge": -1, "stable_for_fermi_levels_eV": [0.0, 1.35], "net_spin_μB": 0, "structure": "One Mg lies 0.46 Å from a 4-fold site of In, with 1 N at 2.14 Å and 3 P at 2.60 Å. One N lies on a 4-fold site of P, with 1 Mg at 2.14 Å and 3 In at 2.21 Å. Those two atoms are 2.14 Å apart.", "energy_eV": {"HSE06": 4051.874}, "of_which_Kumagai_Oba_correction_eV": 0.14, "nearest_atoms": ["Mg 0.62 0.62 -0.62", "N -0.62 -0.62 0.62", "In -1.88 -1.88 -0.68", "In -1.88 0.68 1.88", "In 0.68 -1.88 1.88", "P -0.55 2.26 -2.26", "P 2.26 -0.55 -2.26", "P 2.26 2.26 0.55"]}], "search": {"charges_tried": [-3, -2, -1, 0, 1], "r2SCAN_relaxations_in_the_small_cell": 219, "r2SCAN_relaxations_in_the_main_cell": 13, "HSE06_relaxations": 1}, "host_crystal": {"lattice": "relaxed in r²SCAN", "primitive_cell_Å": ["2.9536 -2.9536 0.0000", "-2.9536 0.0000 -2.9536", "2.9536 2.9536 0.0000"], "atoms_Å": ["In 0.0000 0.0000 0.0000", "P 1.4768 -1.4768 -1.4768"], "static_permittivity_in_r2SCAN_xx_yy_zz": [12.7, 12.7, 12.7], "supercells": {"small": {"atoms": 64, "nearest_image_Å": 11.8}, "main": {"atoms": 216, "nearest_image_Å": 17.7, "matrix": [[-3, -6, -3], [-3, 0, 3], [-3, 0, -3]], "k_point": [0.23, -0.23, -0.25]}, "large": {"atoms": 512, "nearest_image_Å": 23.6}}}, "run_times": ["search of many r²SCAN relaxations, four at a time, in the small cell, 8 runs (64 atoms): 757 to 2,867 s each on 16 vCPUs (AMD EPYC).", "r²SCAN relaxation, in the main cell, 15 runs: 4 to 11 s each on one H100.", "HSE06 band edges, in the primitive cell (2 atoms): 10 s on 32 vCPUs (AMD EPYC).", "r²SCAN band edges, in the primitive cell, 2 runs (2 atoms): 5 to 24 s each on 32 vCPUs (AMD EPYC).", "HSE06 relaxation, in the main cell, 2 runs: 12 to 15 s each on one H100.", "r²SCAN single point, in the main cell on 2×2×2 k-points, 8 runs: 9 to 15 s each on one H100.", "r²SCAN single point, in the main cell: 5 s on one H100.", "r²SCAN relaxation, in the large cell, 2 runs: 12 to 17 s each on one H100."]}